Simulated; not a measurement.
{"formula": "Sc8Ga2Si", "space_group": "C2/m", "property": "magnetic moments under pressure", "method": {"name": "r²SCAN, from cells of slightly less and more volume with the shape and atoms relaxed, at 0 K", "program": "dft", "known_error": "In our tests of r²SCAN on three strongly magnetic metals, the net moment's fall with pressure was within 12% of the measured one in two of them, but three times too small in YFe₂, and in 29 crystals whose d ln m/d ln V was 1 or more, another meta-GGA found no magnetic order in half, and typically differed by a factor of two in the rest."}, "caution": "Some of these results are doubtful; see the notes after them.", "values": {"log_moment_slope_with_log_volume": null, "hydrostatic_bulk_modulus_GPa": 64.8}, "structure": {"cell": {"a": 17.555, "b": 4.61, "c": 6.091, "beta": 106.28}, "sites": [["Sc", "4i", 0.0912, 0, 0.4586], ["Sc", "4i", 0.1563, 0, 0.9896], ["Sc", "4i", 0.283, 0, 0.6771], ["Sc", "4i", 0.4751, 0, 0.2212], ["Ga", "4i", 0.3212, 0, 0.2554], ["Si", "2a", 0, 0, 0]], "relaxed_in": "r²SCAN", "starting_structure": "a calculated one from the Alexandria database"}, "ground_state": {"method": "r²SCAN", "program": "dft", "energy_above_hull_meV_per_atom": 88, "magnetic_order": "ferromagnetic", "kind_of_order_is_decided_in_this_method": false}, "notes_on_the_results": {"notes": ["With 2% less and more volume (steps of 0.02 in ln V), and the shape and atoms relaxed, in the same magnetic order, the pressure changes by +1.33 and −1.27 GPa, which is a bulk modulus of 64.8 GPa. Each 1% of volume changes a by 0.49%, b by 0.14% and c by 0.29%, and the angles too.", "The integral of the spin density's size, which is 0.22 μB per atom, changes by −2.63% when squeezed and by +0.73% when stretched. Those make no single slope, as where the spin state changes. The squeezed side alone gives a d ln m/d ln V of 1.31 and the stretched side 0.36, and neither counts as a result.", "The remaining notes are on the crystal's structure and ground state.", "The magnetic order is undecided, since the lowest states are too close to rank with confidence. DFT often gives a metal weak moments that the real one lacks, so this one's may not be real."]}, "run_times": {"this_property": ["r²SCAN relaxation in a fixed cell, 7 runs (11 atoms, 405 k-points, spin-polarised): from 37 s to 1.9 min (both of those: 3 steps) on 16 vCPUs, summing to 9.4 min."]}}